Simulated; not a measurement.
{"formula": "Mg2AgGa2", "space_group": "P4/mbm", "property": "Bader charges", "method": {"name": "r²SCAN, with Bader's analysis of the density", "program": "our DFT code", "known_error": "In our tests on over 100 crystals, our DFT code's and VASP's mean charges of an element differed by 0.01 e in the median, and by about 0.3 e at most, in perchlorates, where our DFT code's match a calculation with all the electrons."}, "notes": ["A Bader charge is not an oxidation state: in a salt it's usually smaller, and in an alloy it also counts how the atoms share the space.", "Our own script averages the atoms' charges, and gives any maximum of the density on a bond between two like atoms of a non-metal or metalloid to those atoms.", "Electrons between the atoms, as in an electride, count as an atom's unless the density has a maximum there."], "values": {"mean_charges_e": {"Mg": 1.55, "Ag": -0.83, "Ga": -1.14}, "mean_basin_volumes_Å3": {"Mg": 7.0, "Ag": 26.2, "Ga": 26.8}}, "structure": {"cell": {"a": 6.711, "c": 4.175}, "sites": [["Mg", "4g", 0.1687, 0.6687, 0], ["Ag", "2b", 0, 0, 0.5], ["Ga", "4h", 0.3669, 0.8669, 0.5]], "relaxed_in": "r²SCAN", "starting_structure": "a calculated one from the Alexandria database"}, "ground_state": {"method": "r²SCAN", "program": "our DFT code", "energy_above_hull_meV_per_atom": 41, "magnetic_order": "none"}, "run_times": {"this_property": ["Our DFT code, r²SCAN single point with Bader charges (10 atoms, 504 k-points): 37 s on 4 vCPUs (Intel Xeon)."]}}